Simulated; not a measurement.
{"formula": "Ac2SF4", "space_group": "R-3m", "property": "relaxed structure and formation energy", "method": {"name": "r²SCAN", "program": "dft", "known_error": "On oxides and halides in our tests, it missed measured formation enthalpies by 0.07 eV per atom and volumes by 1% on average."}, "notes": ["A learned potential took the relaxation's first steps, and DFT finished it. No distortion of lower symmetry was looked for, except any that an order of spins or orbitals brings, so the crystal may be unstable against one.", "The values with spin–orbit coupling rest on a further run, with no atom moved. All the others leave it out.", "The hull is built from a list of measured and predicted phases of these elements, in the same method. Most of those were relaxed by a learned potential and then loosely by DFT, which in a few left the potential's cell as it was.", "A label such as F1 counts that element's sites, in the structure's order.", "The formation energy is relative to fcc Ac, orthorhombic S₈ and F₂ molecules.", "Our list of phases has no other structure of this formula, so none was compared.", "Actinium has no stable isotope, so this crystal is radioactive.", "The gap of a halide in r²SCAN is typically 25 to 35% too narrow, by our tests."], "values": {"formation_energy_eV_per_atom": -4.131, "energy_above_hull_meV_per_atom": 0, "cohesive_energy_eV_per_atom": 6.06, "band_gap_eV": 4.71, "gap_is_direct": true, "least_direct_gap_eV": 4.71, "density_g_per_cm3": 7.49, "volume_Å3_per_atom": 17.81, "magnetic_order": "none", "formation_energy_with_spin_orbit_eV_per_atom": -4.125, "band_gap_with_spin_orbit_eV": 4.62, "least_direct_gap_with_spin_orbit_eV": 4.62, "dimensions_of_bonding": 3, "is_polar": false, "nearest_neighbours_Å": {"Ac–F": 2.49, "Ac–S": 3.22}, "neighbours": {"Ac": "7 F (3 at 2.49, 1 at 2.51 and 3 at 2.75 Å) and 3 S at 3.22 Å", "S": "6 Ac at 3.22 Å", "F1": "4 Ac (1 at 2.51 and 3 at 2.75 Å)", "F2": "3 Ac at 2.49 Å"}, "lowest_mixture_of_other_formulas": [{"formula": "AcF3", "space_group": "P6_3cm", "share_of_atoms": 0.571, "formation_energy_eV_per_atom": -4.577, "structure_is_by_analogy": true}, {"formula": "AcSF", "space_group": "P4/nmm", "share_of_atoms": 0.429, "formation_energy_eV_per_atom": -3.513, "structure_is_by_analogy": true}], "energy_above_that_mixture_meV_per_atom": -10}, "structure": {"cell": {"a": 4.302, "c": 23.337}, "sites": [["Ac", "6c", 0, 0, 0.2457], ["S", "3a", 0, 0, 0], ["F", "6c", 0, 0, 0.138], ["F", "6c", 0, 0, 0.4295]], "relaxed_in": "r²SCAN", "before_relaxation": {"source": "a calculated one from the Alexandria database", "space_group": "R-3m", "cell": {"a": 4.322, "c": 23.4}, "sites": [["Ac", "6c", 0, 0, 0.2463], ["S", "3a", 0, 0, 0], ["F", "6c", 0, 0, 0.1384], ["F", "6c", 0, 0, 0.4276]]}}, "notes_on_the_results": {"notes": ["Through its 3 S and 7 F, Ac shares faces with 6 Ac, edges with 6 Ac, and corners with 3 Ac.", "The relaxed crystal is itself among the listed phases, one from Alexandria.", "No moments survive from a start with parallel spins.", "The band gap is direct, at the zone-boundary point k = (0, 0, 1.5). Here k is in the reciprocal axes of the conventional cell."]}, "run_times": {"relaxation_and_ground_state": ["The learned potential PET-MAD, first guess at the structure, which DFT may not use (7 atoms): 17 s on 4 vCPUs (AMD EPYC).", "r²SCAN single point, 3 runs (7 atoms): from 5 s (49 k-points) to 22 s (81 k-points, spin-polarised) on 4 vCPUs (Intel Xeon), summing to 48 s.", "r²SCAN relaxation (7 atoms, 81 k-points, 6 steps): 40 s on 4 vCPUs (Intel Xeon).", "r²SCAN single point with band energies, 2 runs (7 atoms, 81 k-points): 8 s (bands at 12 k-points) and 23 s (bands at 68 k-points) on 4 vCPUs (Intel Xeon).", "r²SCAN+SOC single point with band energies (7 atoms, 49 k-points, bands at 7 k-points): 31 s on 4 vCPUs (Intel Xeon).", "Together these used 11 vCPU-minutes."]}}